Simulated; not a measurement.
{"formula": "GaOF", "space_group": "P4_12_12", "property": "Seebeck coefficient against doping and temperature", "of": {"carriers": "electrons"}, "method": {"name": "Boltzmann equation at a constant relaxation time, on HSE06's bands with spin–orbit coupling, as our own script fitted them to its levels and r²SCAN's", "program": "The DFT code and BoltzTraP2 26.3.1", "known_error": "In our only tests with gaps over 1 eV in r²SCAN, on three oxides and TiCoSb, whose gaps reach 2.2 eV, it fell short of all 14 measured coefficients, typically by a third."}, "notes": ["BoltzTraP2 interpolated the bands from 83 k-points that symmetry leaves distinct, and misses further points near the edges by about 1 meV.", "Each mass is that of one parabolic band with as many electrons and the same conductivity or Seebeck coefficient.", "The values without an axis are for grains of all orientations side by side.", "While one sign of carrier conducts, the coefficient depends on how the relaxation time changes with energy, and not on its length. The second set of values has scattering in proportion to the density of states, which in doped crystals missed measurements by more, nearly always falling short, and sometimes had the wrong sign.", "The highest power factor is sought among the dopings of 10¹⁷ to 10²¹ per cm³ that give the coefficient the carriers' own sign, and leave the Fermi level within 0.5 eV of the gap.", "Doping only moves the Fermi level in the static crystal's bands, which is crude at 10²¹ per cm³. Phonon drag and polarons are left out, and whether the crystal can be so doped or so heated isn't calculated.", "The remaining notes are on the crystal's structure and ground state.", "The gap in r²SCAN is typically 20 to 30% too narrow, by our tests."], "caution": "Some of these results are doubtful; see the notes after them.", "values": {"net_doping_per_cm3": [1e+18, 1e+19, 1e+20, 1e+21], "seebeck_coefficient_microvolt_per_K": {"300 K": [-368, -181, -53, null], "600 K": [-458, -264, -99, null], "900 K": [-511, -315, -137, null]}, "seebeck_coefficient_with_scattering_by_density_of_states_microvolt_per_K": {"300 K": [-319, -141, -33, null], "600 K": [-410, -218, -67, null], "900 K": [-462, -267, -98, null]}, "seebeck_coefficient_by_axis_microvolt_per_K": {"a": {"300 K": [-368, -181, -52, null], "600 K": [-458, -263, -99, null], "900 K": [-511, -315, -137, null]}, "c": {"300 K": [-368, -181, -53, null], "600 K": [-458, -264, -99, null], "900 K": [-511, -315, -137, null]}}, "conductivity_over_relaxation_time_1e18_per_ohm_m_s": {"300 K": [0.074, 0.74, 7.1, null], "600 K": [0.073, 0.72, 7.0, null], "900 K": [0.071, 0.71, 6.9, null]}, "conductivity_over_relaxation_time_by_axis_1e18_per_ohm_m_s": {"a": {"300 K": [0.069, 0.69, 6.5, null], "600 K": [0.067, 0.67, 6.5, null], "900 K": [0.066, 0.66, 6.4, null]}, "c": {"300 K": [0.085, 0.84, 8.1, null], "600 K": [0.083, 0.83, 8.0, null], "900 K": [0.081, 0.81, 7.9, null]}}, "fermi_level_above_the_conduction_band_bottom_eV": {"300 K": [-0.04, 0.03, 0.2, null], "600 K": [-0.14, -0.02, 0.19, null], "900 K": [-0.27, -0.08, 0.17, null]}, "conductivity_mass_in_electron_masses": {"300 K": [0.38, 0.38, 0.4, null], "600 K": [0.39, 0.39, 0.4, null], "900 K": [0.4, 0.4, 0.41, null]}, "seebeck_mass_in_electron_masses": {"300 K": [0.38, 0.38, 0.38, null], "600 K": [0.38, 0.38, 0.38, null], "900 K": [0.38, 0.38, 0.39, null]}, "highest_power_factor_over_relaxation_time_1e10_W_per_m_K2_s": {"300 K": 2.6, "600 K": 7.1, "900 K": 13}, "doping_at_that_power_factor_per_cm3": {"300 K": 2e+19, "600 K": 6e+19, "900 K": 1e+20}, "seebeck_coefficient_at_that_power_factor_microvolt_per_K": {"300 K": -130, "600 K": -131, "900 K": -135}, "gap_of_these_bands_eV": 5.07}, "structure": {"cell": {"a": 4.886, "c": 5.604}, "sites": [["Ga", "4a", 0.0648, 0.0648, 0], ["O", "4a", 0.3328, 0.3328, 0], ["F", "4a", 0.6895, 0.6895, 0]], "relaxed_in": "r²SCAN", "starting_structure": "a calculated one, made by putting other elements into a structure from the Materials Project or the Crystallography Open Database and relaxing it with the learned potential PET-OMat"}, "ground_state": {"method": "r²SCAN", "program": "dft", "energy_above_hull_meV_per_atom": 14, "magnetic_order": "none"}, "notes_on_the_results": {"notes": ["The bands are r²SCAN's, corrected by a fit to HSE06's own levels at 42 k-points. Near the edges the fit misses a point that is left out of it by about 1 meV, on average.", "The bands have a gap of 5.07 eV, against a gap of 3.79 eV in r²SCAN with spin–orbit coupling.", "Within 0.3 eV of their bottom, the conduction bands have minima at Γ (one valley).", "A null Seebeck coefficient at one doping is where the Fermi level would lie over 0.5 eV beyond the gap, which wasn't calculated."]}, "run_times": {"this_property": ["r²SCAN+SOC single point with band energies, 3 runs (12 atoms, 64 k-points): from 7 s (bands at 45 k-points) to 12 s (bands at 20 k-points) on 16 vCPUs, summing to 27 s.", "r²SCAN+SOC single point with band energies (12 atoms, 64 k-points, bands at 10 k-points): 18 s on 4 vCPUs (Intel Xeon).", "Gaussian-process model of a hybrid's correction to the bands, 3 runs: 1 to 2 s each on 4 vCPUs (AMD EPYC), summing to 5 s.", "HSE06+SOC single point with band energies, 2 runs (12 atoms, 32 k-points, light settings): 77 s (bands at 14 k-points) and 2.2 min (bands at 18 k-points) on 16 vCPUs (Intel Xeon).", "BoltzTraP2, band interpolation and Boltzmann transport (12 atoms, 14 bands, 83 irreducible k-points): 7 s on 4 vCPUs (AMD EPYC).", "BoltzTraP2, band interpolation and search for valleys (12 atoms, 14 bands, 83 irreducible k-points): 3 s on 4 vCPUs (AMD EPYC).", "Together these used 66 vCPU-minutes."]}}